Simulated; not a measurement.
{"formula": "La2Ir4AlSi3", "space_group": "P-4m2", "property": "relaxed structure and formation energy", "method": {"name": "r²SCAN", "program": "dft", "known_error": "On alloys and other crystals with few anions or none in our tests, it missed measured formation enthalpies by 0.05 eV per atom and volumes by 1.5% on average. Its competing phases and elements may have used one too. Put on one zero, their energies agreed within 0.13 meV per atom in nine of ten, but about one magnetic run in fifty ended in another state."}, "notes": ["A learned potential took the relaxation's first steps, and DFT finished it. No distortion of lower symmetry was looked for, except any that an order of spins or orbitals brings, so the crystal may be unstable against one.", "The values with spin–orbit coupling rest on a further run, with no atom moved. All the others leave it out.", "The hull is built from a list of measured and predicted phases of these elements, in the same method. Most of those were relaxed by a learned potential and then loosely by DFT, which in a few left the potential's cell as it was.", "In our tests the cohesive energies of 22 transition metals missed by 0.4 eV per atom on average, and a compound carries its elements' errors in proportion.", "The states at the Fermi level are averaged over about 0.1 eV.", "A label such as Ir1 counts that element's sites, in the structure's order.", "The formation energy is relative to double hcp La, fcc Ir, fcc Al and diamond Si.", "Our list of phases has no other structure of this formula, so none was compared."], "values": {"formation_energy_eV_per_atom": -1.088, "energy_above_hull_meV_per_atom": 16, "cohesive_energy_eV_per_atom": 6.48, "band_gap_eV": 0.0, "states_at_fermi_level_per_eV_per_atom": 0.62, "unenhanced_sommerfeld_coefficient_mJ_per_K2_per_mol_of_atoms": 1.45, "density_g_per_cm3": 10.79, "volume_Å3_per_atom": 17.81, "magnetic_order": "none", "formation_energy_with_spin_orbit_eV_per_atom": -1.081, "band_gap_with_spin_orbit_eV": 0.0, "states_at_fermi_level_with_spin_orbit_per_eV_per_atom": 0.57, "dimensions_of_bonding": 3, "is_polar": false, "nearest_neighbours_Å": {"Ir–Si": 2.44, "Ir–Al": 2.5, "La–Ir": 3.17}, "neighbours": {"La": "8 Ir (4 at 3.17 and 4 at 3.32 Å), 6 Si (4 at 3.23 and 2 at 3.27 Å) and 2 Al at 3.27 Å [1 more Si at 3.84 Å]", "Ir1 and Ir2": "4 Si at 2.44 Å, 4 Ir at 2.96 Å and 4 La at 3.32 Å", "Ir3": "3 Si (1 at 2.45 and 2 at 2.50 Å), 2 Al at 2.50 Å and 4 La at 3.17 Å", "Al": "4 Ir at 2.50 Å, 4 Si at 2.96 Å and 4 La at 3.27 Å", "Si1": "4 Ir at 2.50 Å, 4 Al at 2.96 Å and 4 La at 3.27 Å [distorted cuboctahedron]", "Si2": "5 Ir (4 at 2.44 and 1 at 2.45 Å) and 4 La at 3.23 Å [1 more La at 3.84 Å]"}, "shortest_distances_of_other_pairs_Å": {"Si–Si": 3.89}, "lowest_mixture_of_other_formulas": [{"formula": "LaIr2Si2", "space_group": "I4/mmm", "share_of_atoms": 0.5, "formation_energy_eV_per_atom": -1.125, "structure_is_from": "the Materials Project"}, {"formula": "LaIr2AlSi", "space_group": "P4/nmm", "share_of_atoms": 0.5, "formation_energy_eV_per_atom": -1.083, "structure_is_from": "our own calculations"}], "energy_above_that_mixture_meV_per_atom": 16}, "structure": {"cell": {"a": 4.183, "c": 10.182}, "sites": [["La", "2g", 0, 0.5, 0.2526], ["Ir", "1a", 0, 0, 0], ["Ir", "1b", 0.5, 0.5, 0], ["Ir", "2g", 0, 0.5, 0.6348], ["Al", "1c", 0.5, 0.5, 0.5], ["Si", "1d", 0, 0, 0.5], ["Si", "2g", 0, 0.5, 0.8756]], "relaxed_in": "r²SCAN", "before_relaxation": {"source": "a calculated one from the Alexandria database", "space_group": "P-4m2", "cell": {"a": 4.202, "c": 10.205}, "sites": [["La", "2g", 0, 0.5, 0.2526], ["Ir", "1a", 0, 0, 0], ["Ir", "1b", 0.5, 0.5, 0], ["Ir", "2g", 0, 0.5, 0.6343], ["Al", "1c", 0.5, 0.5, 0.5], ["Si", "1d", 0, 0, 0.5], ["Si", "2g", 0, 0.5, 0.8744]]}}, "notes_on_the_results": {"notes": ["The relaxed crystal is itself among the listed phases, one from Alexandria.", "No lower state came from starting with parallel or opposed spins."]}, "run_times": {"relaxation_and_ground_state": ["The learned potential PET-MAD, first guess at the structure, which DFT may not use (10 atoms): 12 s on 4 vCPUs (AMD EPYC).", "r²SCAN single point, 8 runs (10 atoms): from 11 s (216 k-points, light settings) to 33 s (196 k-points, spin-polarised, light settings) on 4 vCPUs (AMD EPYC), summing to 2.8 min.", "r²SCAN single point, 4 runs (20 atoms, spin-polarised, light settings): from 15 s (98 k-points) to 53 s (108 k-points) on 16 vCPUs, summing to 2.0 min.", "r²SCAN relaxation, 2 runs (10 atoms): 13 s (486 k-points, 5 steps) and 21 s (256 k-points, 6 steps) on 16 vCPUs (AMD EPYC).", "r²SCAN single point with band energies (10 atoms, 256 k-points, bands at 126 k-points): 23 s on 16 vCPUs (AMD EPYC).", "r²SCAN single point with density of states (10 atoms, 147 k-points, 1,176-point k-mesh for the density of states): 30 s on 4 vCPUs (AMD EPYC).", "r²SCAN+SOC single point with density of states (10 atoms, 147 k-points, 1,176-point k-mesh for the density of states): 35 s on 16 vCPUs (AMD EPYC).", "Together these used 70 vCPU-minutes."]}}